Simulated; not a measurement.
{"formula": "Nb3TeCl7", "space_group": "P-3m1", "property": "Bader charges", "method": {"name": "r²SCAN+rVV10, with Bader's analysis of the density", "program": "our DFT code", "known_error": "In our tests on over 100 crystals, our DFT code's and VASP's mean charges of an element differed by 0.01 e in the median, and by about 0.3 e at most, in perchlorates, where our DFT code's match a calculation with all the electrons."}, "notes": ["Sites are numbered by element in the order of the structure's list, and are given only where an element's atoms differ by 0.05 e or more.", "A Bader charge is not an oxidation state: in a salt it's usually smaller, and in an alloy it also counts how the atoms share the space.", "Our own script averages the atoms' charges, and gives any maximum of the density on a bond between two like atoms of a non-metal or metalloid to those atoms.", "The values leave out spin–orbit coupling."], "caution": "The crystal's structure or ground state is in some doubt; see the notes after the results.", "structure": {"cell": {"a": 6.892, "c": 12.646}, "sites": [["Nb", "6i", 0.473, 0.527, 0.2399], ["Te", "2d", "1/3", "2/3", 0.4087], ["Cl", "2d", "1/3", "2/3", 0.8684], ["Cl", "6i", 0.1655, 0.8345, 0.6592], ["Cl", "6i", 0.1677, 0.8323, 0.1154]], "relaxed_in": "r²SCAN+rVV10", "starting_structure": "a calculated one from the Materials Project"}, "values": {"mean_charges_e": {"Nb": 1.56, "Te": -0.37, "Cl": -0.62}, "charges_of_unlike_sites_e": {"Cl1": -0.66, "Cl2": -0.64, "Cl3": -0.58}, "mean_basin_volumes_Å3": {"Nb": 13.5, "Te": 36.2, "Cl": 25.9}}, "ground_state": {"method": "r²SCAN+rVV10", "program": "our DFT code", "energy_above_hull_meV_per_atom": 0, "magnetic_order": "none"}, "notes_on_the_results": {"notes": ["The remaining notes are on the crystal's structure and ground state.", "At its size, the gap in r²SCAN+rVV10 is typically 20 to 40% too narrow, by our tests, and can be under half the real one."]}, "run_times": {"this_property": ["Our DFT code, r²SCAN+rVV10 single point with Bader charges (22 atoms, 108 k-points): 16 s on 16 vCPUs (AMD EPYC)."]}}